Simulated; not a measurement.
{"formula": "MgHgS2", "space_group": "I-42d", "property": "Raman spectrum", "method": {"name": "harmonic modes at Γ, from force constants, Born charges and Raman tensors by perturbation theory in r²SCAN, with Placzek's formula for a powder's areas at 532 nm and 300 K, off resonance", "program": "The DFT code, with our own scripts for the modes, their symmetries and their areas", "known_error": "In our tests on 40 insulators, half of 110 measured Raman lines were met within 1.4%, and nine in ten within 7%; the line of largest area was the one that is measured strongest in 8 of 10 crystals (whose spectra we took from memory), and no efficiency was set against a measured one."}, "notes": ["Strongest means of largest area. Widths aren't calculated, and a narrow line may stand taller.", "Only a few kinds of bond are examined in naming a mode's motion, so it may also stretch others.", "Stability away from Γ wasn't calculated.", "The values leave out spin–orbit coupling.", "The remaining notes are on the crystal's structure and ground state.", "The gap in r²SCAN is typically 20 to 30% too narrow, by our tests."], "caution": "Some of these results are doubtful; see the notes after them.", "structure": {"cell": {"a": 5.772, "c": 11.639}, "sites": [["Mg", "4a", 0, 0, 0], ["Hg", "4b", 0, 0, 0.5], ["S", "8d", 0.2316, 0.25, 0.125]], "relaxed_in": "r²SCAN", "starting_structure": "a calculated one from the Alexandria database"}, "values": {"lines_allowed_by_symmetry": 13, "strongest_line_cm-1": 59, "strongest_line_percent_of_area": 59, "strongest_line_efficiency_1e-9_per_cm_per_sr": 1300, "total_efficiency_1e-9_per_cm_per_sr": 2200, "lines": [{"frequency_cm-1": 35, "symmetry": "E", "area_percent_of_strongest": null, "kinetic_energy_and_motion": "Hg 91%"}, {"frequency_cm-1": 52, "symmetry": "B1", "area_percent_of_strongest": "<1", "kinetic_energy_and_motion": "Hg 91%"}, {"frequency_cm-1": 59, "symmetry": "B2", "area_percent_of_strongest": 100, "kinetic_energy_and_motion": "S 41%, Mg 32%, Hg 26%"}, {"frequency_cm-1": 102, "symmetry": "E", "area_percent_of_strongest": 41, "kinetic_energy_and_motion": "S 44%, Mg 33%, Hg 22%"}, {"frequency_cm-1": 183, "symmetry": "E", "area_percent_of_strongest": 1, "kinetic_energy_and_motion": "S 56%, Mg 32%; stretches Hg–S"}, {"frequency_cm-1": 228, "symmetry": "B1", "area_percent_of_strongest": "<1", "kinetic_energy_and_motion": "S 58%, Mg 34%; stretches Hg–S"}, {"frequency_cm-1": 234, "symmetry": "B2", "area_percent_of_strongest": 2, "kinetic_energy_and_motion": "S 87%; stretches Hg–S"}, {"frequency_cm-1": 241, "symmetry": "E", "area_percent_of_strongest": 2, "kinetic_energy_and_motion": "S 89%; stretches Hg–S"}, {"frequency_cm-1": 269, "symmetry": "A1", "area_percent_of_strongest": 19, "kinetic_energy_and_motion": "S 100%; stretches Hg–S"}, {"frequency_cm-1": 312, "symmetry": "E", "area_percent_of_strongest": 2, "kinetic_energy_and_motion": "Mg 67%, S 33%; stretches Mg–S"}, {"frequency_cm-1": 338, "symmetry": "B1", "area_percent_of_strongest": 2, "kinetic_energy_and_motion": "Mg 63%, S 37%; stretches Mg–S"}, {"frequency_cm-1": 344, "symmetry": "E", "area_percent_of_strongest": "<1", "kinetic_energy_and_motion": "Mg 52%, S 48%; stretches Mg–S"}, {"frequency_cm-1": 356, "symmetry": "B2", "area_percent_of_strongest": "<1", "kinetic_energy_and_motion": "Mg 50%, S 50%; stretches Mg–S"}], "optical_modes_by_where_symmetry_allows_them": {"Raman": "A1 + 3B1", "Raman and infrared": "3B2 + 6E", "neither Raman nor infrared": "2A2"}, "mean_electronic_permittivity": 5.51}, "ground_state": {"method": "r²SCAN", "program": "dft", "energy_above_hull_meV_per_atom": 36, "magnetic_order": "none"}, "notes_on_the_results": {"notes": ["Its lines under 50 cm⁻¹ aren't counted among the strongest, in the shares or in the efficiencies. They lie close to the laser's own line, and their areas go nearly as the inverse square of an unsure frequency. As calculated, and in percent of the strongest line above 50 cm⁻¹, the area is 30 at 35 cm⁻¹.", "In the vibration at 59 cm⁻¹, with the largest move of an atom taken as 0.1 Å, the first-order changes of length include −0.03 to +0.03 Å for Hg–S (2.57 Å long).", "With a least direct gap of only 1.70 eV in r²SCAN, the Raman strengths are rough, and in our test a gap of 1.2 eV gave ZnO the wrong strongest line. They grow fast as a gap narrows, so any error in the gap shows in them, and a laser of 2.33 eV that is near the real gap, or above it, gives other strengths, by resonance.", "Polar modes are given at their transverse frequencies, with only the Raman area that is scattered within about 15 cm⁻¹ of those. Their longitudinal and oblique waves scatter at other frequencies, up to 391 cm⁻¹, and are left out of the lines, the total and the shares."]}, "run_times": {"this_property": ["r²SCAN DFPT Γ-point phonons, permittivity and Born charges with their ground state (8 atoms, 75 k-points, further k-points of its own for the field's response): 22 s on 16 vCPUs (AMD EPYC).", "r²SCAN DFPT Raman tensors and χ⁽²⁾ with their ground state (8 atoms, 4×4×4 k-mesh, 7×7×7 k-mesh for the density and further k-points of its own for the field's response): 71 s on 16 vCPUs (Intel Xeon).", "Together these used 25 vCPU-minutes."]}}